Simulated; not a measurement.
{"formula": "HoAgTe2", "space_group": "P-42_1m", "property": "effective masses", "method": {"name": "r²SCAN+rVV10 without spin–orbit coupling or phonons, as the bare bands' conductivity masses, averaged over each edge's carriers at 300 K", "program": "Our DFT code and BoltzTraP2 26.3.1", "known_error": "We have no test with 4f electrons in the core, and in our tests against HSE06 with spin–orbit coupling, r²SCAN's mean masses were 8% off for the electrons of 12 semiconductors and 13% off for the holes of nine, which were mostly too light."}, "notes": ["A carrier's mass is the harmonic mean over directions.", "The distance to the next band is the least at one k-point, among the states within 0.1 eV of the edge.", "Spin–orbit coupling on its heavy atoms can change the masses markedly.", "Real 4f levels, which are left out, can lie within the gap, and then take the place of a band edge.", "Coordinates of k are in the reciprocal axes of the conventional cell.", "The remaining notes are on the crystal's structure and ground state.", "Ho is calculated as trivalent, with its 4f electrons held in the core, so their moment and levels are left out. Its PAW file is pslibrary's, regenerated with an added f projector that was set by agreement with VASP.", "r²SCAN+rVV10 puts Cu's and Ag's filled d levels too high, so such a compound's gap is typically 0.6 to 1.1 eV too narrow, and can close.", "The ground state's values with spin–orbit coupling are our DFT code's without it, plus the changes that VASP finds in r²SCAN, since our DFT code can't add it with our PAW files that hold 4f electrons in the core."], "caution": "The crystal's structure or ground state is in some doubt; see the notes after the results.", "values": {"electron_mass_mₑ": 0.48, "electron_masses_by_direction_mₑ": {"in the ab plane": 0.78, "along c": 0.27}, "electron_density_of_states_mass_mₑ": 0.74, "effective_density_of_conduction_states_at_300_K_per_cm3": 1.6e+19, "conduction_bottom_at": "near k = (0, 0, 0.06)", "distance_to_the_next_conduction_band_eV": 0.04, "hole_mass_mₑ": 0.43, "hole_masses_by_direction_mₑ": {"in the ab plane": 0.49, "along c": 0.35}, "hole_density_of_states_mass_mₑ": 0.42, "effective_density_of_valence_states_at_300_K_per_cm3": 6.9e+18, "valence_top_at": "Γ", "distance_to_the_next_valence_band_eV": 0.14}, "structure": {"cell": {"a": 7.072, "c": 4.604}, "sites": [["Ag", "2a", 0, 0, 0], ["Ho", "2c", 0, 0.5, 0.1961], ["Te", "4e", 0.2028, 0.7028, 0.7096]], "relaxed_in": "r²SCAN+rVV10", "starting_structure": "a calculated one from the Materials Project"}, "ground_state": {"method": "r²SCAN+rVV10", "program": "our DFT code", "energy_above_hull_meV_per_atom": 0, "magnetic_order_without_4f_moments": "none"}, "notes_on_the_results": {"notes": ["The remaining notes are on the crystal's structure and ground state.", "Learned potentials relaxed some other structures of this formula and put them higher, and DFT didn't calculate them, so one may still be lower."]}, "run_times": {"this_property": ["Our DFT code, r²SCAN+rVV10 single point with band energies (8 atoms, 48 k-points, bands at 36 k-points): 18 s on 4 vCPUs (AMD EPYC).", "Our DFT code, r²SCAN+rVV10 single point with band energies, 5 runs (8 atoms, 48 k-points): from 11 s (bands at 161 k-points) to 19 s (bands at 320 k-points) on 16 vCPUs, summing to 79 s.", "BoltzTraP2, band interpolation and Boltzmann transport (8 atoms, 5 bands, 566 irreducible k-points): 12 s on 4 vCPUs (AMD EPYC).", "Together these used 23 vCPU-minutes."]}}